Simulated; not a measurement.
{"property": "adsorption energy", "adsorbate": "GeH4", "adsorbate_name": "germane", "adsorbate_formula": "H4Ge", "surface": "bare Rh(111)", "series": ["Adsorption of the hydrides of Ge, As, Se and Br on bare Rh(111), changing the element", "Adsorption of the compounds MH4 on bare Rh(111), changing the central atom M", "Adsorption of GeH4 on the close-packed faces of bare metals, changing the metal"], "definition": "The energy of the slab with one adsorbate, less those of the relaxed clean slab and the free adsorbate, so that a negative one means binding. It has no zero-point, thermal or spin–orbit term.", "method": "Plane-wave PAW DFT, with a dipole correction and Gaussian smearing of 0.2 eV, extrapolated to none. r²SCAN+rVV10 relaxed the slabs at a cutoff of 570 eV with a shifted 2×2 mesh, and their energies are single points with a Γ-centred 3×3 mesh. rev-vdW-DF2, vdW-DF2 and RPBE each relaxed the lowest structure and its references again, with no search of its own (so a looser form may be lower in it) and with the slab scaled to its own lattice, at 510 eV (570 for vdW-DF2). The free adsorbate is in a box, at Γ with 0.01 eV of smearing. The DFT code's cutoffs are the middle of a smooth edge, and its single points have its search for lower electronic states. The slab's runs have no spin, though r²SCAN+rVV10 would lower the clean one's free energy at this smearing by 0.10 eV by making it magnetic, which is probably an artefact.", "slab": "The slab was cut from the bulk crystal, with 4 atomic layers. The lowest 2 are held at the bulk's places. Its cell has 64 Rh, and one adsorbate on one side, which is 1.01 per nm².", "search": "The learned potential PET-MAD with D3 and another learned potential proposed poses from 208 starts and 48 further moves. DFT took a few steps in 5 trials, and went on to relax 2. The search was for the whole molecule, and didn't look for its reactions, whose products may lie much lower. Starts were put in contact, so a barrier may lie between the gas and a structure here.", "known_errors": "Against 21 measured energies of atoms, CH₃, CO and NO on late transition metals, most at a higher coverage than ours, r²SCAN+rVV10 failed our check. It missed them by 0.55 eV on average (23% of their mean), always binding too strongly, and changes between like cases by 0.14 eV (38%). The other methods' errors in the energies were 20% in rev-vdW-DF2, 8% in vdW-DF2 and 8% in RPBE. For CO and NO alone r²SCAN+rVV10's error was 51%, and it put CO on another site on 4 of 5 metals where it is measured on top. None of those adsorbates had Ge. Against the RPA on its own structures, on Cu, Ru, Mo and TiN, r²SCAN+rVV10 bound molecules more strongly by 0.42 eV on average (44%, in 38 cases), and atoms and radicals by 0.45 eV (12%, in 17). rev-vdW-DF2 did so by 21% and 13%. In 70 random cases, two searches that were at least as thorough as this one differed by over 0.05 eV in five (by up to 1.2 eV, or about 50%), and in a sixth only one of them found a minimum with the molecule whole. So a lower structure is missed in a few per cent or more. In 25 cases, 1.3 to 2 times the area moved the energy by 0.02 eV on average (1%), and 0.19 at most. On ten metallic faces two more held layers moved CO's and O's energies by 0.06 eV on average (2%), and by 0.13 at most.", "outcome": "No start stayed whole when DFT relaxed it, even one that began with no bond to the surface, so there is no value for the whole adsorbate. The rest is for the lowest product of those starts or of the same at other sites, which needn't be the lowest that there is.", "energy_of_that_product_eV": {"r²SCAN+rVV10": -3.99, "rev-vdW-DF2": -3.63, "vdW-DF2": -2.27, "RPBE": -2.81}, "agreement": "The 4 functionals agree on the sign. They span 1.72 eV, or 43% of r²SCAN+rVV10's value.", "in_r²SCAN+rVV10": {"geometry": {"about": "A bond here is a distance within 0.4 Å of the sum of two covalent radii, or 0.3 Å with H.", "binding": "It is split into GeH (bonded to the surface's Rh) and 3 × H (bonded to the surface's Rh). Within the adsorbate 3 Ge–H bonds opened.", "bonds_to_the_surface": {"adsorbate Ge (which had bonds to 4 H) to surface Rh": {"ang": [2.36, 2.37, 2.37], "bond_index_ICOBI": [0.63, 0.63, 0.63]}, "adsorbate H (which had bonds to 1 Ge) to surface Rh": {"ang": [1.77, 1.78, 1.78, 1.87, 1.87, 1.88, 1.88, 1.88, 1.88], "bond_index_ICOBI": [0.27, 0.27, 0.27, 0.22, 0.22, 0.21, 0.21, 0.21, 0.21]}}, "height_of_its_lowest_Ge_over_the_outermost_Rh_ang": 1.82, "its_most_changed_bonds_free_and_adsorbed_ang": {"Ge–H": [[1.519, 1.534]]}, "largest_move_in_the_slab_but_for_H_ang": {"Rh": 0.1}, "shortest_distance_to_its_periodic_images_ang": 5.34}, "rVV10's_term_within_the_whole_eV": -0.37, "bader_charges_e": {"net_on_the_adsorbate's_atoms": -0.08, "at_its_closest_bonds_before_and_after": {"adsorbate Ge (which had bonds to 4 H)": [1.32, 0.72], "adsorbate H (which had bonds to 1 Ge)": [-0.33, -0.18], "surface Rh": [-0.06, -0.12]}}, "dipole_of_the_free_adsorbate_debye": 0.0, "work_function_clean_and_covered_eV": [5.23, 4.95], "d_band_centre_of_the_clean_site_from_the_fermi_level_eV": {"Rh": -1.91}, "other_relaxed_structures": [{"binding": "It is split into GeH (bonded to the surface's Rh) and 3 × H (bonded to the surface's Rh). Within the adsorbate 3 Ge–H bonds opened.", "energy_from_the_same_zero_eV": -3.84}], "structure": {"about": "In Å, from the slab's nearest atom, with z along the outward normal.", "cell_ang": [[10.714, 0.0, 0.0], [-5.357, 9.279, 0.0], [0.0, 0.0, 23.0]], "adsorbate": ["Ge -1.38 0.79 1.75", "H -1.38 0.80 3.28", "H -1.38 3.90 0.93", "H -4.07 -0.75 0.93", "H 1.30 -0.75 0.94"], "nearest_atoms_of_the_slab": ["Rh 0.00 0.00 0.00", "Rh -2.75 0.00 -0.01", "Rh -1.38 2.38 0.00", "Rh -5.43 0.04 -0.07", "Rh -2.75 4.69 -0.07", "Rh -0.01 4.68 -0.08", "Rh -4.06 -2.34 -0.08", "Rh 2.68 0.03 -0.08", "Rh 1.31 -2.33 -0.08", "Rh -1.37 6.98 -0.09", "Rh 1.34 2.36 -0.09", "Rh -1.37 -2.34 -0.09", "Rh -4.09 2.36 -0.09", "Rh -1.37 5.43 -2.25", "Rh -5.38 -1.53 -2.25", "Rh -4.04 0.79 -2.24", "Rh -2.70 3.10 -2.24", "Rh -2.70 -1.52 -2.24", "Rh -0.03 3.10 -2.24", "Rh 1.30 0.79 -2.24", "Rh -0.04 -1.52 -2.24", "Rh 2.65 -1.53 -2.25"]}}, "as_the_other_functionals_relaxed_it": {"rev-vdW-DF2": {"lattice_longer_by_percent": 0.6, "bond_from_its_Ge_to_Rh_ang": 2.39}, "vdW-DF2": {"lattice_longer_by_percent": 4.3, "bond_from_its_Ge_to_Rh_ang": 2.45}, "RPBE": {"lattice_longer_by_percent": 1.7, "bond_from_its_Ge_to_Rh_ang": 2.4}}, "orbital_levels_from_the_vacuum_eV": {"about": "An empty level within 1.2 eV of the vacuum is left out.", "r²SCAN+rVV10": {"free_adsorbate": {"highest_filled": -8.66}}}, "runs_below": "They are those on the slab with its adsorbate, and any that ran out of memory. The references' had like inputs, and are left out with their warnings. The first steps were stopped after six on purpose, which the DFT code can call a failure.", "run_times": ["relaxations with a learned potential, and not DFT (69 atoms): 27 s on one shared H100.", "search for poses with the learned potential PET-MAD-S 1.6.0 and D3 (69 atoms): 753 s on 16 vCPUs (Intel Xeon).", "r²SCAN+rVV10 first steps from several poses in the DFT code, 2 runs (69 atoms): 90 to 1,097 s each on 8 vCPUs (AMD EPYC, Intel Xeon).", "r²SCAN+rVV10 relaxation, 2 runs (69 atoms): 341 to 1,612 s each on 8 vCPUs (Intel Xeon).", "r²SCAN+rVV10 single point, 2 runs (69 atoms): 263 to 643 s each on 8 vCPUs (AMD EPYC).", "rev-vdW-DF2 relaxation (69 atoms): 76 s on 8 vCPUs (AMD EPYC).", "rev-vdW-DF2 single point (69 atoms): 74 s on 8 vCPUs (AMD EPYC).", "vdW-DF2 relaxation (69 atoms): 112 s on 8 vCPUs (AMD EPYC).", "vdW-DF2 single point (69 atoms): 127 s on 8 vCPUs (Intel Xeon).", "RPBE relaxation (69 atoms): 129 s on 8 vCPUs (Intel Xeon).", "RPBE single point (69 atoms): 140 s on 8 vCPUs (Intel Xeon)."]}